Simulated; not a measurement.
{"formula": "Sr2TaN3", "space_group": "Cmc2_1", "property": "point defect", "of": {"defect": "Co on Ta's site"}, "method": {"name": "r²SCAN supercell at one k-point, searched from several starting structures in PBEsol, corrected for its size, and set against HSE06's band edges", "program": "VASP 6.6.1, with our DFT code for the band edges and the permittivity, and pydefect 0.10.1 for the correction", "known_error": "Twenty-nine levels of Ti to Cu, nearly all in tetrahedral semiconductors, were 0.2 eV from measured ones on average, but both in gaps of over 3.5 eV were 0.8 too high; formation energies were 0.5 eV off for Schottky and Frenkel pairs, nearly all in halides, and a like calculation of neutral oxygen vacancies was 0.8 eV off."}, "notes": ["Charges from +4 to −4 were calculated, in a supercell of 72 atoms whose images lie 11.2 Å apart. There, at one mean-value k-point, away from Γ, VASP relaxed 54 defect structures with PBEsol, and then, with r²SCAN, the best at each charge that the defect held. A relaxation stops, often at its first step in the second functional, once it is predicted to gain under 4 meV more in the first or 8 meV in the second, and that gain is counted. One that runs out of steps may have up to 50 meV left. The size correction (after Kumagai and Oba) uses a static permittivity of 9.3 to 12.9 by axis.", "Only the nearest neighbours are listed, so longer bonds may be left out.", "The remaining notes are on the crystal's structure and ground state.", "The gap in r²SCAN is typically 20 to 30% too narrow, by our tests."], "caution": "Some of these results are doubtful; see the notes after them.", "values": {"stable_charges": null, "transition_levels": null, "formation_energy_with_fermi_level_at_valence_band_top_eV": null, "formation_energy_with_fermi_level_in_mid_gap_eV": null}, "structure": {"cell": {"a": 11.783, "b": 6.869, "c": 5.579}, "sites": [["Sr", "8b", 0.1612, 0.1703, 0], ["Ta", "4a", 0, 0.345, 0.4732], ["N", "4a", 0, 0.3933, 0.1271], ["N", "8b", 0.1366, 0.198, 0.5318]], "relaxed_in": "r²SCAN", "starting_structure": "a guess, made by putting other elements into another crystal's structure, and relaxing or resizing it with learned potentials"}, "ground_state": {"method": "r²SCAN", "program": "our DFT code", "energy_above_hull_meV_per_atom": 0, "magnetic_order": "none"}, "notes_on_the_results": {"notes": ["The band edges are HSE06's, by our DFT code, 3.3 eV apart. Aligned by the mean electrostatic potential, HSE06's valence-band top lies 0.49 eV below r²SCAN's, and its conduction-band bottom 0.10 eV above r²SCAN's, whose gap is 2.69 eV with the supercell's settings. These values leave out spin–orbit coupling, which hardly changes the ground state's gap. Unless it is said below, a deep level stays put while those edges move, so its depth changes by that edge's shift.", "The defect's levels aren't settled, since at a charge of +4, +3, +2, +1 and −4 the whole cell rearranged. Started from the same rearrangement, the perfect supercell gains nothing that matters in PBEsol, so the rearrangement is the defect's own, and reaches too far for this cell.", "The study goes on without counting those runs of the defect, so none of the numbers below is settled. That leaves no calculated state at a charge of +3, +2, +1 and −4, though one there may be stable. It may lie far lower, so any formation energy below may be far too high, and any charge beyond those that were calculated is a guess. As the Fermi level rises through the gap, the defect's charge goes from +4 to 0, then −1, then −2. (+4/0) isn't settled: at a charge of +3, a state that holds its electron may be missing. The charge of 0 may not be stable at all, since the state at a charge of +1 may lie lower. (0/−1) lies 1.50 eV above the valence-band top and 1.79 eV below the conduction-band bottom. (−1/−2) lies 2.29 eV above the valence-band top and 1.00 eV below the conduction-band bottom.", "At a charge of −2, with four unpaired electrons and 76% of the atoms' spin on one Co, it has 4 N at 1.87 to 2.16 Å, where Ta had 4 N at 1.93 to 1.99 Å. At a charge of −1, with five unpaired electrons and 67% of the atoms' spin on one Co, it has 4 N at 1.87 to 1.98 Å, where Ta had 4 N at 1.93 to 1.99 Å. At a charge of 0, with two unpaired electrons and 70% of the atoms' spin on one Co, it has 4 N at 1.73 to 2.03 Å, where Ta had 4 N at 1.93 to 1.99 Å. At a charge of +4, it has 4 N at 1.72 to 1.87 Å, where Ta had 4 N at 1.93 to 1.99 Å, and 2 N atoms have moved 1.0 to 1.1 Å off their sites, and two N have formed a bond of 1.27 Å.", "Formation energy, not settled: 3.25 eV with the Fermi level in mid-gap (2.11 eV at the valence-band top and 0.61 eV at the conduction-band bottom), under the conditions of growth that favour the defect most, with chemical potentials, counted from the elements at 0 K, of 0.00 eV for Co and −3.54 eV for Ta, in equilibrium with elemental Co, N₂ gas at 1000 K and 1 bar and solid Sr₅TaN₅ (structure by analogy).", "At a charge of −2 the defect can capture a hole from the valence-band top, which frees 2.29 eV. Its luminescence isn't settled, since its levels aren't, so these numbers are only for information. The atoms then move, by 2.0 amu^½ Å in mass-weighted distance, and give 0.54 eV to phonons, so the emission peaks at 1.74 eV. Of that relaxation, 0.19 eV is the correction for the cell's size, mostly for the ions' polarisation beyond it. The motion and its forces are only those within the cell. By the forces that set off that motion, the phonons' mean energy is 55 meV, and so the Huang–Rhys factor is 9.8. That makes the band 0.41 eV wide at half its height in the cold, and 0.46 eV at 300 K. The two states' parabolas cross 1.4 eV up, which is the classical barrier to capture without light. Any error in HSE06's gap passes into these energies.", "At a charge of +4, +3, +1, −2, −3 and −4 at least one starting structure didn't settle, or rearranged the whole cell, and is left out. Where Co has a partly filled d or f shell, its levels are less sure, since r²SCAN misplaces such a shell. The spin isn't settled, since with four unpaired electrons the charge of 0 lies only about 0.04 eV higher than with two.", "These further numbers aren't settled. States at a charge of +4, +3, +2, +1 and −4 aren't counted, since the whole cell rearranged. If they are counted, then by r²SCAN's own states, at +4, +3, +2, +1, 0, −1, −2, −3 and −4, (+4/+3) lies 0.81 eV inside the valence band, the metastable (+2/+1) lies 0.35 eV above the valence-band top, (+3/+1) lies 0.37 eV above the valence-band top, the metastable (+3/+2) lies 0.40 eV above the valence-band top, (+1/−1) lies 1.48 eV below the conduction-band bottom, the uncounted state at a charge of +4 misses being stable by 0.81 eV, the uncounted state at a charge of +2 misses being stable by 0.02 eV and the uncounted state at a charge of −4 misses being stable by 1.11 eV. The formation energy in mid-gap is then 2.93 eV, under the conditions of growth that favour the defect most."]}, "run_times": {"this_property": ["Our DFT code, r²SCAN single point (12 atoms, 48 k-points): 14 s on 4 vCPUs (Intel Xeon).", "Our DFT code, HSE06 single point (12 atoms, 48 k-points): 53 s on 16 vCPUs (Intel Xeon).", "Our DFT code, r²SCAN single point with band energies (12 atoms, 90 k-points, bands at 4 k-points): 20 s on 4 vCPUs (Intel Xeon).", "Our DFT code, r²SCAN DFPT Γ-point phonons, permittivity and Born charges with their ground state (12 atoms, 72 k-points, further k-points of its own for the field's response): 28 s on 16 vCPUs (AMD EPYC).", "pydefect, finite-size charge corrections, 65 runs: 1 to 4 s each on 4 vCPUs, summing to 2.5 min.", "Its runs, timed or not, include those on the perfect crystal, and any on an element, but not those behind its hull of competing phases."]}}